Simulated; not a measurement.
{"formula": "YRhAg2", "space_group": "P4/mmm", "property": "relaxed structure and formation energy", "method": {"name": "r²SCAN", "program": "dft", "known_error": "On alloys and other crystals with few anions or none in our tests, it missed measured formation enthalpies by 0.05 eV per atom and volumes by 1.5% on average. Its competing phases and elements may have used any of our builds. Put on one zero, their energies agreed within 0.13 meV per atom in nine of ten, but about one magnetic run in fifty ended in another state."}, "notes": ["A learned potential took the relaxation's first steps, and DFT finished it. No distortion of lower symmetry was looked for, except any that an order of spins or orbitals brings, so the crystal may be unstable against one.", "The hull is built from a list of measured and predicted phases of these elements, in the same method. Most of those were relaxed by a learned potential and then loosely by DFT, which in a few left the potential's cell as it was.", "In our tests the cohesive energies of 22 transition metals missed by 0.4 eV per atom on average, and a compound carries its elements' errors in proportion.", "The states at the Fermi level are averaged over about 0.1 eV.", "The formation energy is relative to hcp Y (ferromagnetic in r²SCAN, unlike the real metal; the moments lower that metal by about 40 meV per Y atom), fcc Rh and fcc Ag.", "Our list of phases has no other structure of this formula, so none was compared."], "structure": {"cell": {"a": 4.005, "c": 4.553}, "sites": [["Y", "1a", 0, 0, 0], ["Rh", "1c", 0.5, 0.5, 0], ["Ag", "2e", 0, 0.5, 0.5]], "relaxed_in": "r²SCAN", "before_relaxation": {"source": "a calculated one from the Alexandria database", "space_group": "P4/mmm", "cell": {"a": 4.038, "c": 4.604}, "sites": [["Y", "1a", 0, 0, 0], ["Rh", "1c", 0.5, 0.5, 0], ["Ag", "2e", 0, 0.5, 0.5]]}}, "values": {"formation_energy_eV_per_atom": -0.386, "energy_above_hull_meV_per_atom": 51, "cohesive_energy_eV_per_atom": 4.21, "band_gap_eV": 0.0, "states_at_fermi_level_per_eV_per_atom": 0.25, "unenhanced_sommerfeld_coefficient_mJ_per_K2_per_mol_of_atoms": 0.59, "density_g_per_cm3": 9.27, "volume_Å3_per_atom": 18.26, "magnetic_order": "none", "dimensions_of_bonding": 3, "is_polar": false, "nearest_neighbours_Å": {"Ag–Ag": 2.83, "Y–Rh": 2.83}, "neighbours": {"Y": "4 Rh at 2.83 Å and 8 Ag at 3.03 Å [cuboctahedron]", "Rh": "4 Y at 2.83 Å and 8 Ag at 3.03 Å [cuboctahedron]", "Ag": "4 Ag at 2.83 Å, 4 Y at 3.03 Å and 4 Rh at 3.03 Å [cuboctahedron]"}, "lowest_mixture_of_other_formulas": [{"formula": "YRh", "space_group": "Pm-3m", "share_of_atoms": 0.5, "formation_energy_eV_per_atom": -0.874, "structure_is_from": "the Materials Project"}, {"formula": "Ag", "share_of_atoms": 0.5}], "energy_above_that_mixture_meV_per_atom": 51}, "notes_on_the_results": {"notes": ["No lower state came from starting with parallel spins.", "Its electrons could fill whole bands, but these overlap the next by at least 1.00 eV."]}, "run_times": {"relaxation_and_ground_state": ["The learned potential PET-MAD, first guess at the structure, which DFT may not use (4 atoms): 12 s on 4 vCPUs (AMD EPYC).", "r²SCAN single point, 4 runs (4 atoms): from 6 s (128 k-points, spin-polarised) to 9 s (432 k-points, spin-polarised, light settings) on 4 vCPUs, summing to 29 s.", "r²SCAN relaxation (4 atoms, 490 k-points, 6 steps): 12 s on 4 vCPUs (AMD EPYC).", "r²SCAN relaxation (4 atoms, 2,880 k-points, 6 steps): 12 s on 16 vCPUs (AMD EPYC).", "r²SCAN single point with band energies (4 atoms, 588 k-points, bands at 250 k-points): 10 s on 4 vCPUs (AMD EPYC).", "Together these used 7.4 vCPU-minutes."]}}